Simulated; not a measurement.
{"formula": "LuAg2", "space_group": "I4/mmm", "property": "relaxed structure and ground state", "method": {"name": "AM05", "program": "VASP 6.6.1", "in_general": "The crystal is relaxed with density functional theory in VASP, a plane-wave PAW code, using AM05, a GGA functional, with spin. DFT starts from a learned potential's guess (PET-MAD or PET-OMat) where that lies near the starting structure, and from the starting structure too where the guess goes far. A few collinear magnetic orders are tried wherever a moment survives, and the relaxation keeps the starting symmetry unless such an order lowers it. All this is at 0 K, for perfectly ordered crystals, without zero-point energy, spin–orbit coupling, a Hubbard U or long-range dispersion forces. VASP gives the energies, forces and stresses, and our own optimiser moves the atoms and the cell, with the stress corrected for the finite cutoff."}, "structure": {"cell": {"a": 3.602, "c": 9.055}, "sites": [["Lu", "2a", 0, 0, 0], ["Ag", "4e", 0, 0, 0.3302]], "relaxed_in": "AM05", "starting_structure": "a calculated one from the Materials Project", "before_relaxation": {"space_group": "I4/mmm", "cell": {"a": 3.638, "c": 9.055}, "sites": [["Lu", "2a", 0, 0, 0], ["Ag", "4e", 0, 0, 0.3316]]}}, "values": {"volume_Å3_per_atom": 19.58, "density_g_per_cm3": 11.05, "formation_energy_eV_per_atom": -0.325, "band_gap_eV": 0.0, "magnetic_order": "none"}, "notes_on_the_results": {"notes": ["Relaxed LuAg₂: space group I4/mmm, 3 atoms in the primitive cell, 19.58 Å³ per atom, 11.05 g/cm³", "Neighbours: Lu has 10 Ag (8 at 2.98 and 2 at 2.99 Å) and 4 Lu at 3.60 Å. Ag has 5 Ag (4 at 2.93 and 1 at 3.08 Å) and 5 Lu (4 at 2.98 and 1 at 2.99 Å).", "Formation energy: −0.325 eV per atom, from hcp Lu (space group P6_3/mmc) and fcc Ag (space group Fm-3m).", "Magnetism: no moments. No lower state came from starting with parallel spins.", "Band gap (AM05): none, so it is a metal. The density of states at the Fermi level, averaged over about 0.1 eV, is 0.35 per eV per atom."]}, "run_times": {"this_calculation": ["VASP, AM05 single point, 3 runs (3 atoms, light settings): from 13 s (75 k-points, spin-polarised) to 28 s (400 k-points, spin-polarised) on 16 vCPUs, summing to 59 s.", "The learned potential PET-OMat, finite-difference Hessian to precondition DFT's relaxation, 2 runs (3 atoms): 10 s each on 4 vCPUs.", "VASP, AM05 relaxation, 2 runs (3 atoms, 3 steps): 58 s (400 k-points) and 2.3 min (1,944 k-points) on 16 vCPUs.", "VASP, AM05 single point with band energies (3 atoms, 864 k-points, bands at 184 k-points): 43 s on 16 vCPUs (AMD EPYC).", "Together these used 81 vCPU-minutes."]}}